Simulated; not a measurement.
{"material": "amorphous SiO₂/largely crystalline HfO₂ with an oxide layer of Tl, at 3.6×10¹⁴ cations/cm²", "family": "thinner and thicker dipole layers between amorphous silica and largely crystalline hafnia", "design": {"dopant": "Tl", "codopant": null, "share": 50, "cations": 4}, "added_cations_1e14_per_cm2": {"Tl": 3.63}, "method": "Learned potentials made this structure. NEP89 quenched the two films, and PET-MAD relaxed them, and then, with every mass set to 25 u, melted the middle of the stack at 5000 K, held it at 3200 K for 4.5 ps, cooled it to 1400 K in 9 ps and then to 100 K, and relaxed it. r²SCAN at 500 eV (PAW, Γ point, dipole correction) then relaxed it for up to 12 steps, towards 0.12 eV/Å. Atoms tagged 0 stayed where the potentials put them, and those tagged 2 moved as one body. The undoped stacks' and crystalline oxides' values were calculated beforehand in the DFT code, with the same PAW files. A threshold shift is the vacuum step of a blank, which is the same stack with a layer of HfO₂, less this stack's. The blank's layer has as many cations as this one. What HSE06 adds to the blank is taken from a blank with eight. No cell was tested for whether bonds still join the silica to the hafnia.", "check_against_measurements": "At this dose the method failed its check. With La, Al and Y, mean shifts from the blank were 0.165 V off, where predicting no shift gives 0.166, though the three came out in the measured order. From the stack with no layer, which wasn't the check's zero, they were 0.05 V off. The measured values were interpolated or scaled from other doses, and the other elements and quantities are unchecked at this one. No measured shift was compared for Tl.", "limits": "There is no silicon channel, gate metal or fixed charge, and the layer was put at the interface by hand. The potentials have no explicit long-range electrostatics. PET-MAD's energies favour large dipoles more than r²SCAN's do, so it probably exaggerates differences between layers. The slab's free faces can set its gap. The melt's height is fixed by an assumed volume for each oxide, which the added thickness mostly repeats.", "note": "This is one small glass. Its step scatters from glass to glass by 0.6 to 1.2 V, depending on the layer, so only the mean of many is a prediction. A state's shares are as the DFT code divides it among the atoms, and another division would give other shares.", "zero_of_the_shifts": "The blank only adds HfO₂ to HfO₂, which should shift nothing, yet its vacuum step lies 0.21 ± 0.05 V from that of the stack with no layer, for an unknown cause. So the zero of these shifts is unsure by about that much, and those from the blank were mostly more negative than the measured ones.", "threshold_shift_of_all_cells_V": {"mean": -0.675, "standard_error": 0.078, "cells": 127, "mean_from_the_stack_with_no_layer": -0.463}, "r2SCAN": {"vacuum_step_hafnia_less_silica_eV": -0.794, "slab_gap_eV": 3.781, "highest_filled_state_shares": {"O": 0.94, "Si": 0.04, "Hf": 0.0, "Tl": 0.01}, "lowest_empty_state_shares": {"O": 0.32, "Si": 0.01, "Hf": 0.11, "Tl": 0.56}, "threshold_shift_V": -0.577, "largest_force_left_eV_per_angstrom": 0.114, "dopants": {"Tl": {"effective_coordination_number": 4.04, "oxygen_bond_angstrom": 2.682, "share_of_its_oxygens_on_Si": 0.65, "share_of_its_oxygens_on_Hf": 0.53}}, "Si_O_Si_bridges": 46, "oxygens_on_one_Si": 5, "O_O_bonds": 0}, "structure_from_the_learned_potentials": {"cell_angstrom": [10.5, 10.5, 28.0], "elements": "O O O O O O O O O Si O O Si Si O Si Si Si O O O O O O O Si O O O O O Si O O O O O O O O O O Si Si Si O Si O O O Si O O O Si Si O O Si Si Si O Si O Si Si O O Si O Si Si O Hf O O O O O O O Hf Hf O O O Hf Hf O Hf O O O Hf Hf O Hf O O O Hf O O O O O O Hf O O O O Hf O O Hf O Hf Hf O O O O Hf O Hf O O O O O Hf O Hf Hf O Hf Hf O Hf O Hf O O Tl O Tl Tl Tl O", "tags": "100100010010101110101101110110001101111000110010000000101110111110110000222121121221112121122211111112121211212221111122122112111222221221222122111111", "positions_angstrom": [[0.61, 2.72, 9.917], [7.977, 2.748, 6.999], [0.426, 9.484, 7.582], [2.82, 9.339, 12.512], [2.584, 2.646, 5.872], [4.185, 0.449, 6.333], [9.515, 9.741, 5.395], [1.679, 5.35, 10.055], [2.039, 4.202, 7.898], [7.746, 1.691, 8.195], [0.179, 9.828, 12.204], [6.371, 1.012, 7.738], [1.916, 1.727, 9.558], [0.568, 9.525, 5.955], [6.464, 5.427, 15.338], [5.474, 5.622, 9.61], [0.876, 5.674, 13.138], [9.56, 9.828, 8.369], [6.418, 9.786, 10.368], [1.297, 8.131, 5.458], [8.533, 6.027, 10.336], [2.875, 2.871, 10.385], [8.597, 4.931, 5.758], [8.544, 8.178, 11.97], [7.415, 1.846, 9.8], [1.527, 3.865, 10.729], [0.085, 3.268, 6.37], [7.069, 6.11, 12.596], [5.187, 5.097, 11.108], [8.351, 9.051, 7.614], [9.152, 0.88, 8.199], [5.559, 10.349, 6.991], [1.717, 8.149, 10.759], [9.818, 6.004, 12.632], [2.138, 6.81, 7.634], [4.085, 8.365, 10.488], [9.628, 9.382, 9.896], [5.725, 2.704, 15.187], [1.201, 4.224, 12.29], [9.245, 4.48, 8.342], [2.243, 1.184, 8.024], [7.773, 6.522, 7.709], [8.488, 6.558, 11.873], [3.105, 7.803, 11.767], [9.147, 3.828, 6.833], [1.614, 5.299, 5.575], [5.323, 4.286, 15.102], [8.038, 7.598, 5.372], [1.598, 0.23, 5.622], [6.657, 4.666, 8.969], [1.607, 3.85, 6.38], [4.051, 5.562, 8.892], [10.165, 6.702, 6.738], [6.602, 9.758, 5.851], [6.939, 0.75, 10.928], [1.216, 6.734, 6.298], [1.883, 0.4, 10.473], [4.51, 7.161, 12.603], [5.432, 8.669, 9.687], [2.69, 1.112, 6.455], [5.434, 5.819, 12.531], [2.082, 6.7, 12.735], [9.269, 9.53, 11.467], [6.078, 7.151, 9.612], [1.593, 9.617, 11.424], [8.066, 5.465, 8.889], [5.953, 1.328, 12.036], [8.302, 0.29, 11.762], [8.619, 6.443, 6.336], [5.19, 9.317, 8.223], [2.451, 5.576, 8.646], [8.099, 9.102, 6.002], [5.696, 3.961, 20.81], [4.226, 7.462, 22.198], [2.93, 2.215, 22.573], [4.658, 7.551, 16.972], [5.373, 9.211, 22.623], [7.171, 5.784, 18.969], [0.748, 5.548, 14.763], [8.225, 3.963, 20.62], [4.367, 4.549, 16.424], [6.812, 5.711, 21.101], [1.562, 2.214, 21.098], [1.848, 2.21, 18.962], [9.65, 5.657, 18.449], [1.886, 7.488, 16.947], [1.563, 9.213, 21.096], [0.593, 5.72, 16.91], [0.124, 2.211, 22.624], [3.238, 0.488, 18.446], [7.147, 7.582, 17.065], [2.931, 9.216, 22.57], [2.929, 5.718, 22.572], [4.226, 0.461, 22.2], [8.475, 3.948, 18.494], [4.323, 2.349, 18.381], [3.17, 4.066, 18.402], [4.651, 0.327, 16.898], [1.754, 3.901, 16.984], [4.386, 5.693, 18.713], [5.823, 9.212, 17.455], [2.976, 7.463, 20.613], [9.633, 9.202, 18.809], [5.371, 5.711, 22.623], [1.829, 9.204, 18.943], [8.18, 5.714, 22.577], [7.087, 2.054, 18.953], [5.924, 2.036, 17.164], [0.446, 3.964, 20.811], [7.103, 9.271, 19.006], [0.447, 7.464, 20.81], [0.124, 9.213, 22.623], [9.477, 7.463, 22.203], [9.628, 2.215, 18.816], [9.749, 3.772, 16.779], [5.93, 5.875, 17.288], [9.926, 7.564, 16.851], [0.541, 9.23, 17.375], [4.225, 3.961, 22.201], [8.226, 0.463, 20.619], [9.896, 0.457, 16.956], [8.182, 2.215, 22.578], [8.227, 7.462, 20.619], [0.54, 2.191, 17.384], [1.82, 5.732, 18.835], [6.813, 2.213, 21.103], [4.339, 9.223, 18.837], [7.147, 0.387, 16.95], [1.854, 0.465, 16.991], [2.976, 0.464, 20.614], [5.698, 0.463, 20.811], [9.478, 0.462, 22.202], [0.447, 0.463, 20.807], [1.561, 5.715, 21.097], [3.219, 7.433, 18.5], [5.372, 2.212, 22.628], [6.814, 9.213, 21.1], [8.484, 0.457, 18.516], [5.7, 7.462, 20.81], [9.476, 3.962, 22.205], [8.182, 9.216, 22.576], [8.571, 7.429, 18.472], [2.973, 3.963, 20.616], [0.123, 5.713, 22.626], [8.548, 3.921, 14.526], [4.85, 4.679, 13.576], [6.366, 10.395, 13.906], [3.788, 2.066, 12.802], [3.217, 8.22, 14.873], [6.888, 3.896, 17.302]]}, "structure_after_r2SCAN": {"cell_angstrom": [10.5, 10.5, 28.0], "elements": "O O O O O O O O O Si O O Si Si O Si Si Si O O O O O O O Si O O O O O Si O O O O O O O O O O Si Si Si O Si O O O Si O O O Si Si O O Si Si Si O Si O Si Si O O Si O Si Si O Hf O O O O O O O Hf Hf O O O Hf Hf O Hf O O O Hf Hf O Hf O O O Hf O O O O O O Hf O O O O Hf O O Hf O Hf Hf O O O O Hf O Hf O O O O O Hf O Hf Hf O Hf Hf O Hf O Hf O O Tl O Tl Tl Tl O", "tags": "100100010010101110101101110110001101111000110010000000101110111110110000222121121221112121122211111112121211212221111122122112111222221221222122111111", "positions_angstrom": [[0.67, 2.657, 9.937], [7.977, 2.748, 6.999], [0.426, 9.484, 7.582], [2.887, 9.301, 12.591], [2.584, 2.646, 5.872], [4.185, 0.449, 6.333], [9.515, 9.741, 5.395], [1.662, 5.327, 10.036], [2.039, 4.202, 7.898], [7.746, 1.691, 8.195], [0.281, 9.921, 12.187], [6.371, 1.012, 7.738], [1.997, 1.703, 9.568], [0.568, 9.525, 5.955], [7.222, 5.402, 15.109], [5.478, 5.635, 9.605], [1.101, 5.656, 13.017], [9.56, 9.828, 8.369], [6.516, 9.778, 10.316], [1.297, 8.131, 5.458], [8.629, 6.06, 10.29], [2.958, 2.886, 10.313], [8.597, 4.931, 5.758], [8.724, 8.198, 11.971], [7.423, 1.872, 9.79], [1.594, 3.829, 10.684], [0.085, 3.268, 6.37], [7.24, 6.163, 12.497], [5.219, 5.171, 11.128], [8.351, 9.051, 7.614], [9.152, 0.88, 8.199], [5.559, 10.349, 6.991], [1.815, 8.189, 10.779], [10.031, 6.026, 12.561], [2.138, 6.81, 7.634], [4.191, 8.377, 10.54], [9.711, 9.381, 9.881], [6.503, 2.709, 15.016], [1.322, 4.157, 12.255], [9.245, 4.48, 8.342], [2.243, 1.184, 8.024], [7.773, 6.522, 7.709], [8.672, 6.582, 11.832], [3.226, 7.805, 11.797], [9.147, 3.828, 6.833], [1.614, 5.299, 5.575], [6.059, 4.283, 14.97], [8.038, 7.598, 5.372], [1.598, 0.23, 5.622], [6.657, 4.666, 8.969], [1.607, 3.85, 6.38], [4.051, 5.562, 8.892], [10.165, 6.702, 6.738], [6.602, 9.758, 5.851], [6.994, 0.742, 10.898], [1.216, 6.734, 6.298], [2.067, 0.407, 10.518], [4.695, 7.226, 12.676], [5.497, 8.673, 9.675], [2.69, 1.112, 6.455], [5.623, 5.893, 12.522], [2.336, 6.58, 12.544], [9.387, 9.565, 11.447], [6.107, 7.151, 9.563], [1.712, 9.634, 11.463], [8.066, 5.465, 8.889], [6.014, 1.294, 12.018], [8.395, 0.318, 11.694], [8.619, 6.443, 6.336], [5.19, 9.317, 8.223], [2.451, 5.576, 8.646], [8.099, 9.102, 6.002], [6.744, 3.995, 20.607], [5.274, 7.496, 21.994], [3.979, 2.249, 22.369], [5.634, 7.589, 16.74], [6.421, 9.246, 22.42], [8.184, 5.794, 18.751], [1.128, 5.536, 14.633], [9.274, 3.997, 20.417], [5.263, 4.509, 16.384], [7.861, 5.746, 20.898], [2.61, 2.249, 20.894], [2.866, 2.248, 18.747], [10.641, 5.681, 18.232], [2.864, 7.506, 16.682], [2.611, 9.248, 20.892], [1.496, 5.754, 16.696], [1.172, 2.246, 22.421], [4.233, 0.52, 18.25], [8.124, 7.588, 16.863], [3.98, 9.25, 22.367], [3.978, 5.752, 22.368], [5.274, 0.496, 21.997], [9.461, 3.956, 18.291], [5.326, 2.375, 18.239], [4.139, 4.115, 18.21], [5.631, 0.366, 16.716], [2.689, 3.963, 16.784], [5.399, 5.752, 18.537], [6.822, 9.237, 17.268], [4.024, 7.498, 20.41], [10.65, 9.246, 18.622], [6.419, 5.745, 22.42], [2.852, 9.229, 18.719], [9.229, 5.748, 22.373], [8.113, 2.126, 18.749], [6.886, 2.094, 17.017], [1.494, 3.998, 20.608], [8.133, 9.285, 18.79], [1.495, 7.498, 20.607], [1.173, 9.247, 22.42], [10.525, 7.497, 22.0], [10.653, 2.228, 18.65], [10.681, 3.732, 16.603], [6.898, 5.899, 17.096], [10.888, 7.623, 16.675], [1.526, 9.264, 17.177], [5.273, 3.995, 21.998], [9.274, 0.497, 20.415], [10.882, 0.486, 16.755], [9.23, 2.249, 22.374], [9.276, 7.496, 20.415], [1.524, 2.221, 17.194], [2.838, 5.785, 18.646], [7.862, 2.248, 20.9], [5.362, 9.248, 18.637], [8.118, 0.448, 16.779], [2.852, 0.495, 16.784], [4.024, 0.498, 20.411], [6.746, 0.498, 20.607], [10.527, 0.496, 21.998], [1.496, 0.497, 20.603], [2.609, 5.749, 20.894], [4.205, 7.46, 18.272], [6.421, 2.246, 22.424], [7.862, 9.247, 20.897], [9.499, 0.492, 18.314], [6.748, 7.496, 20.606], [10.524, 3.997, 22.001], [9.23, 9.25, 22.372], [9.558, 7.471, 18.271], [4.022, 3.998, 20.413], [1.171, 5.748, 22.422], [9.319, 3.758, 14.459], [5.247, 4.717, 13.616], [6.942, 10.676, 13.967], [3.975, 2.218, 12.81], [4.208, 8.792, 14.808], [7.894, 3.926, 17.045]]}, "run_times": ["melt and quench of 2 cells with the learned potential PET-MAD, 64 runs (150 atoms): 1,851 to 4,333 s each on 4 vCPUs (AMD EPYC, Intel Xeon).", "r²SCAN relaxation, 127 runs (150 atoms): 107 to 1,980 s each on 16 vCPUs (AMD EPYC, Intel Xeon).", "HSE06 single point, 4 runs (150 atoms): 478 to 861 s each on 16 vCPUs (AMD EPYC, Intel Xeon)."]}